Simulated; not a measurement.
{"formula": "V4CoIr4", "space_group": "I4/mmm", "property": "optical response and colour of a metal", "method": {"name": "r²SCAN", "program": "dft", "known_error": "In our tests on 21 metals, its reflectance near 633 nm missed the measured one by 4 percentage points in the median, but by 19 to 28 in copper, TiN and AuAl₂, and in an earlier test by 38 in VN."}, "notes": ["The spectrum is that of independent particles, without local fields or spin–orbit coupling. The free electrons' damping isn't calculated, but taken as 0.1 eV. The transitions between bands are smeared by 0.1 eV, and their lifetimes, which would smooth peaks and dips, are left out.", "A reflectance is a flat surface's at normal incidence, and the colour is that of its mirror reflection in daylight. They and ε are means over polarisations. The film is free-standing and has that mean ε, and the sunlight is AM1.5G. The sphere is far smaller than the wavelength, and a value for a range is a mean over photon energy.", "The lowest plasmon is taken as the first energy at which ε₁ rises through zero with an ε₂ under 2, or under 5 if that zero is sharp.", "The remaining notes are on the crystal's structure and ground state.", "r²SCAN puts the magnetic metals Cr, Fe and Co too low in energy beside many of their compounds, so one that has been made can seem unstable, most of all where that element is among its competing phases."], "structure": {"cell": {"a": 8.1, "c": 3.663}, "sites": [["V", "8i", 0.3196, 0, 0], ["Co", "2a", 0, 0, 0], ["Ir", "8h", 0.3363, 0.3363, 0]], "relaxed_in": "r²SCAN", "starting_structure": "a calculated one from the Alexandria database"}, "values": {"unscreened_plasma_energy_of_free_electrons_eV": 3.77, "least_unscreened_plasma_energy_over_polarisations_eV": 3.11, "polarisation_of_plasmon_and_onset": "along c", "lowest_plasmon_eV": null, "interband_onset_eV": null, "reflectance_percent": {"450 nm": 65, "550 nm": 66, "633 nm": 63, "650 nm": 63}, "permittivity_at_633_nm": {"ε1": 12, "ε2": 46}, "interband_ε2": {"0.5 eV": 68, "0.75 eV": 47, "1 eV": 45, "1.25 eV": 48, "1.5 eV": 45, "2 eV": 47, "3 eV": 34, "5 eV": 8.6}, "colour_CIELAB": {"L*": 85, "a*": -1, "b*": 0, "C*": 1}, "sunlight_absorbed_by_an_opaque_piece_percent": 36, "daylight_through_a_10_nm_film_percent": 8, "width_of_hyperbolic_range_eV": 0.0, "absorption_of_a_small_sphere_in_water_um2_per_um3": {"400 to 700 nm": 6.4, "700 to 1350 nm": 2.6}, "mean_interband_ε2_from_800_to_2500_nm": 49}, "ground_state": {"method": "r²SCAN", "program": "dft", "energy_above_hull_meV_per_atom": 122, "magnetic_order": "none"}, "notes_on_the_results": {"notes": ["The free electrons' plasma energy is 3.77 eV (3.1 across c and 4.8 along c). The plasmon is given for light polarised along c, where the crystal conducts best. That polarisation's ε₁ first rises through zero at 0.78 eV, but with an ε₂ of 43 that is too damped to count as a plasmon. That polarisation has no plasmon up to 24 eV.", "For light polarised along c, the ε₂ of the transitions between bands is already over 1 at 0.3 eV, the lowest energy that is looked at, so no onset is given.", "At 633 nm, depending on the polarisation, it reflects 65% across c and 60% along c, a contrast of 5 points.", "The absorption of a small sphere of it in water has no strong, clear peak between 0.5 and 5 eV, but rises to 49 μm² per μm³ by 5 eV. The sphere's plasmon needs ε₁ near −3.5 and a small ε₂.", "From 0.43 eV to 0.78 eV, ε₁ is negative for one polarisation and positive for another, and that is the widest of several such stretches. But to count as hyperbolic it has to be larger in size than ε₂ in both, and no such range is 0.05 eV wide. Within that stretch it comes nearest at 0.70 eV, where ε is 12 + 58i across c and −11 + 44i along c."]}, "run_times": {"this_property": ["r²SCAN single point with independent-particle optics (9 atoms, 648 k-points, 154 bands, k·p interpolation between the k-points): 3.5 min on 4 vCPUs (Intel Xeon)."]}}